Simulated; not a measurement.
{"formula": "MgGeAs2", "space_group": "I-42d", "property": "point defect", "of": {"defect": "As vacancy"}, "method": {"name": "DD-RSH-CAM supercell at one k-point, with the atoms relaxed from where r²SCAN left them after a search in PBEsol, and corrected for its size, with r²SCAN's changes of energy in a larger supercell of 96 atoms", "program": "VASP 6.6.1, with our DFT code for the band gap and the permittivities, and pydefect 0.10.1 for the correction", "known_error": "Seven anion vacancies' levels were 0.2 eV from measured ones on average; those tests had no larger supercell and no relaxation in the hybrid."}, "notes": ["Charges from +3 to −3 were calculated, in a supercell of 48 atoms whose images lie 10.9 Å apart. There, at one mean-value k-point, away from Γ, VASP relaxed 19 defect structures with PBEsol, and then, with r²SCAN, the best at each charge that the defect held. A relaxation stops, often at its first step in the second functional, once it is predicted to gain under 4 meV more in the first or 8 meV in the second, and that gain is counted. One that runs out of steps may have up to 50 meV left. The size correction (after Kumagai and Oba) uses a static permittivity of 11.9 to 12.5 by axis.", "The remaining notes are on the crystal's structure and ground state.", "The gap in r²SCAN is typically 20 to 30% too narrow, by our tests."], "caution": "Some of these results are doubtful; see the notes after them.", "structure": {"cell": {"a": 5.962, "c": 11.097}, "sites": [["Mg", "4a", 0, 0, 0], ["Ge", "4b", 0, 0, 0.5], ["As", "8d", 0.2752, 0.25, 0.125]], "relaxed_in": "r²SCAN", "starting_structure": "a calculated one from the Materials Project"}, "values": {"host_band_gap_eV": 1.72, "stable_charges": [3, 2, 1, 0, -1], "transition_levels": [{"charges": "+3/+2", "above_valence_band_eV": 0.13, "below_conduction_band_eV": 1.59}, {"charges": "+2/+1", "above_valence_band_eV": 0.15, "below_conduction_band_eV": 1.57}, {"charges": "+1/0", "above_valence_band_eV": 0.53, "below_conduction_band_eV": 1.19}, {"charges": "0/-1", "above_valence_band_eV": 0.78, "below_conduction_band_eV": 0.94}], "capture_of_a_carrier": {"charge_before": 0, "captures": "electron", "zero_phonon_line_eV": 0.94, "relaxation_energy_eV": 0.24, "mean_phonon_energy_meV": 21, "huang_rhys_factor": 11.0, "classical_barrier_to_nonradiative_capture_eV": 0.53, "emission_peak_if_radiative_eV": 0.71, "emission_width_at_300_K_eV": 0.27}}, "ground_state": {"method": "r²SCAN", "program": "our DFT code", "energy_above_hull_meV_per_atom": 8, "magnetic_order": "none"}, "notes_on_the_results": {"notes": ["VASP then relaxed the perfect cell and seven of the defect's structures in DD-RSH-CAM, on the same lattice. The perfect cell's atoms moved by up to 0.03 Å, which gained 0.04 eV, and the defect's structures were given the same moves beforehand. The valence-band top is the perfect cell's highest level, moved by r²SCAN's step from its k-point to the true top. The gap of 1.72 eV is DD-RSH-CAM's by our DFT code on r²SCAN's structure, plus the 0.03 eV by which relaxing widened it at the cell's k-point. DD-RSH-CAM's share of exact exchange falls from 100% at short range to 10% at long range, which is the inverse of the crystal's electronic permittivity, and is half way between at 0.4 Å.", "With r²SCAN, VASP also relaxed the states that are stable or nearly so in a larger supercell, of 96 atoms whose images lie 13.8 Å apart, and corrected them likewise. That changed their energies by +0.01 eV at +3, +0.03 eV at +2, +0.06 eV at +1, 0.00 eV at 0, −0.06 eV at −1 and −0.04 eV at −2. DD-RSH-CAM wasn't run in that cell, and its energies at those charges are given the same changes.", "As the Fermi level rises through the gap, the defect's charge goes from +3 to +2, then +1, then 0, then −1. (+3/+2) lies 0.13 eV above the valence-band top and 1.59 eV below the conduction-band bottom. (+2/+1) lies 0.15 eV above the valence-band top and 1.57 eV below the conduction-band bottom. (+1/0) lies 0.53 eV above the valence-band top and 1.19 eV below the conduction-band bottom. (0/−1) lies 0.78 eV above the valence-band top and 0.94 eV below the conduction-band bottom.", "Counting from the valence-band top, the study from r²SCAN's energies, in HSE06's gap of 1.5 eV, has (+1/0) at 0.36 eV; (0/−1) at 0.56 eV. That puts (+1/0) 1.15 eV and (0/−1) 0.95 eV below HSE06's conduction-band bottom.", "At a charge of +3, its 2 nearest Ge (at first 2.43 Å away) move about 0.65 Å outwards, and its 2 nearest Mg (at first 2.63 Å away) move about 0.45 Å outwards. At a charge of +2, with one unpaired electron and 47% of the atoms' spin on one Ge, its 2 nearest Ge (at first 2.43 Å away) move by 0.1 to 0.6 Å outwards, and its 2 nearest Mg (at first 2.63 Å away) move about 0.35 Å outwards. At a charge of +1, its 2 nearest Ge (at first 2.43 Å away) move by up to 0.5 Å outwards and 0.4 Å inwards, and its 2 nearest Mg (at first 2.63 Å away) move by up to 0.2 Å outwards and 0.1 Å inwards. At a charge of 0, with one unpaired electron and 54% of the atoms' spin on two Ge and one As, its 2 nearest Ge (at first 2.43 Å away) move about 0.2 Å inwards, and its 2 nearest Mg (at first 2.63 Å away) move by 0.1 to 0.3 Å outwards. At a charge of −1, its 2 nearest Ge (at first 2.43 Å away) move about 0.25 Å inwards, and its 2 nearest Mg (at first 2.63 Å away) move by up to 0.5 Å inwards.", "The defect's own relaxation in DD-RSH-CAM gained 0.03 eV at +3, 0.04 eV at +2, 0.05 eV at +1, 0.10 eV at 0, 0.06 eV at −1, 0.04 eV at −2 and 0.04 eV at −3.", "At a charge of 0 the defect can capture an electron from the conduction-band bottom, which frees 0.94 eV. The atoms then move, by 5.6 amu^½ Å in mass-weighted distance, and give 0.24 eV to phonons, so the emission peaks at 0.71 eV. Of that relaxation, 0.03 eV is the correction for the cell's size, mostly for the ions' polarisation beyond it. The motion and its forces are only those within the cell. By the forces that set off that motion, the phonons' mean energy is 21 meV, and so the Huang–Rhys factor is 11. That makes the band 0.17 eV wide at half its height in the cold, and 0.27 eV at 300 K. The two states' parabolas cross 0.53 eV up, which is the classical barrier to capture without light. Any error in DD-RSH-CAM's gap passes into these energies. Stiff modes rule the phonons' mean energy, so the Huang–Rhys factor is a lower bound. This hybrid's light wasn't checked against measurement.", "That near the valence-band top, and at so high a charge, (+3/+2) and (+2/+1) may not lie in the gap at all, given the error of the correction for the cell's size.", "The charge +2 is stable by only 0.01 eV, which is within this method's error, so it may not be stable at all."]}, "run_times": {"this_property": ["Our DFT code, r²SCAN DFPT permittivity and Born charges with their ground state (8 atoms, 147 k-points, 8×8×8 k-mesh for the density and further k-points of its own for the field's response): 40 s on 16 vCPUs (AMD EPYC).", "Our DFT code, RPA@r²SCAN dielectric matrix at one q-point with its ground state (8 atoms, 4 k-points, 823 empty bands, 150 eV screening cutoff): 15 s on 16 vCPUs (AMD EPYC).", "Our DFT code, DD-RSH-CAM single point (8 atoms, 75 k-points): 39 s on 16 vCPUs (AMD EPYC).", "Our DFT code, DD-RSH-CAM's screened stand-in single point with band energies (8 atoms, 75 k-points, bands at 5 k-points): 88 s on 16 vCPUs (AMD EPYC).", "Our DFT code, r²SCAN single point (8 atoms, 75 k-points): 8 s on 4 vCPUs (AMD EPYC).", "Our DFT code, HSE06 single point with band energies (8 atoms, 75 k-points, bands at 5 k-points): 66 s on 16 vCPUs (AMD EPYC).", "Our DFT code, r²SCAN single point with band energies (8 atoms, 5×5×5 k-mesh, bands at 4 k-points): 11 s on 4 vCPUs (AMD EPYC).", "Our DFT code, r²SCAN DFPT Γ-point phonons, permittivity and Born charges with their ground state (8 atoms, 147 k-points, 8×8×8 k-mesh for the density and further k-points of its own for the field's response): 7.6 min on 4 vCPUs (Intel Xeon Platinum 8259CL).", "pydefect, finite-size charge corrections, 35 runs: 2 to 3 s each on 4 vCPUs, summing to 79 s.", "Its runs, timed or not, include those on the perfect crystal, and the semilocal search for the defect's structures."]}}